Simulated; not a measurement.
{"formula": "BaAsS3", "space_group": "Pna2_1", "property": "electric field gradients and quadrupole couplings", "method": {"name": "r²SCAN+rVV10", "program": "dft", "known_error": "In our tests on 74 crystals, 83 quadrupole couplings of various elements lay typically 10% from the measured ones, and within 25% four times in five, though small ones can be far off."}, "notes": ["The gradients are for atoms at rest. Vzz is the tensor's principal value of largest size. A coupling is the size of eQVzz/h, for the isotope's tabulated quadrupole moment Q (Stone, IAEA, INDC(NDS)-0833, 2021). A site's number counts its element's sites in the structure's order."], "caution": "Some of these results are doubtful; see the notes after them.", "structure": {"cell": {"a": 8.275, "b": 6.784, "c": 9.355}, "sites": [["Ba", "4a", 0.0848, 0.0446, 0], ["As", "4a", 0.0898, 0.5404, 0.2193], ["S", "4a", 0.0178, 0.4429, 0.5], ["S", "4a", 0.1954, 0.8203, 0.2829], ["S", "4a", 0.215, 0.8252, 0.7149]], "relaxed_in": "r²SCAN+rVV10", "starting_structure": "a calculated one from the Alexandria database"}, "values": {"sites": {"Ba": {"Vzz_1e21_V_per_m2": -5.0, "asymmetry": 0.65, "isotope": "137Ba", "quadrupole_coupling_size_MHz": 28.5, "highest_NQR_line_MHz": 15.2}, "As": {"Vzz_1e21_V_per_m2": 7.89, "asymmetry": 0.77, "Vzz_axis": "at 81° to its shortest bond (to S)", "isotope": "75As", "quadrupole_coupling_size_MHz": 59.3, "highest_NQR_line_MHz": 32.5}, "S1": {"Vzz_1e21_V_per_m2": 22.8, "asymmetry": 0.16, "isotope": "33S", "quadrupole_coupling_size_MHz": 38.3, "highest_NQR_line_MHz": 19.2}, "S2": {"Vzz_1e21_V_per_m2": 18.3, "asymmetry": 0.08, "isotope": "33S", "quadrupole_coupling_size_MHz": 30.7, "highest_NQR_line_MHz": 15.4}, "S3": {"Vzz_1e21_V_per_m2": 18.4, "asymmetry": 0.1, "isotope": "33S", "quadrupole_coupling_size_MHz": 30.9, "highest_NQR_line_MHz": 15.5}}}, "ground_state": {"method": "r²SCAN+rVV10", "program": "dft", "energy_above_hull_meV_per_atom": 100, "magnetic_order": "none"}, "notes_on_the_results": {"notes": ["By Löwdin's projections, As's p orbital along the axis of Vzz holds 0.91 electrons, and the two across it 0.93 each on average. These counts move charge from anions to cations, so they compare only between sites with like neighbours, and to about 0.03 electron. In our tests an imbalance of under 0.2 electron followed the gradient poorly.", "At Ba, S1, S2 and S3, a coarser mesh of k-points may change the gradient by up to a quarter, or by 0.04 × 10²¹ V/m² where it is small.", "The remaining notes are on the crystal's structure and ground state.", "Another structure of this formula, one built by analogy with a form of BaPS₃, in space group P2_1/c, lies 95 meV per atom below the crystal.", "The ground state's bands, in r²SCAN+rVV10, touch or overlap only slightly, and that functional can close a real gap."]}, "run_times": {"this_property": ["r²SCAN+rVV10 single point with electric field gradients, 2 runs (20 atoms): 29 s (350 k-points) and 50 s (180 k-points) on 16 vCPUs.", "r²SCAN+rVV10 single point (20 atoms, 180 k-points): 27 s on 16 vCPUs (AMD EPYC).", "Together these used 28 vCPU-minutes."]}}